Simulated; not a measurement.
{"molecule": "SnH2(NMe2)", "what": "The cross section and rate for the ionisation of (dimethylamido)dihydridotin by electrons, with its polarisability, in the gas", "formula": "C2H8NSn", "ligands": {"NMe2": "dimethylamido"}, "about": "Each species is calculated as one molecule in vacuum, in its lowest form found. Molecules are chosen to fill series, and some have never been made.", "series": ["The ions of MH2(NMe2), in the gas", "The ions of Sn(NMe2)X2, in the gas", "The ions of SnH2X, in the gas", "The ions of SnHₙ(NMe2), in the gas", "The ions of SnH₃₋ₙ(NMe2)ₙ, in the gas", "The ions of SnH2(NMe2)ₙ, in the gas"], "method": {"structure": "The lowest form found of the neutral, a doublet, from starts that the learned potential OrbMol-v2 proposed. It was relaxed in ωB97X-D3(BJ), in PySCF.", "cross_section": "The binary-encounter-Bethe (BEB) model of Kim and Rudd (Phys. Rev. A 50, 3954), a formula with no fitted constant, on the binding and kinetic energies of Hartree–Fock orbitals from PySCF 2.15.1. Those are in def2-TZVP. The level with the largest share (86%) of the orbital that ωB97X-D3(BJ)'s ion lacks is moved to ωB97M-V's vertical ionisation energy, as is any that lies above that, and the others keep Hartree–Fock's energies, which are often too deep. The rates depend strongly on those levels, so they're rougher than the peak. It's the total over all the ions that a collision gives, but leaves out excitation followed by autoionisation. Orbitals of like energies are listed together. Atoms beyond Ne have that basis uncontracted, and SBKJC core potentials, after Huo and Kim (Chem. Phys. Lett. 319, 576). Ionisation from those cores is left out.", "on_G₀W₀'s_levels": "The same sum, on ωB97X-D3(BJ)'s orbitals in that basis, with their binding energies from PySCF's G₀W₀ (density-fitted, by analytic continuation), and with no level moved. Each estimates a band of the photoelectron spectrum, without spin–orbit coupling, though beyond about 20 eV a real band often breaks up into satellites. Levels that DFT puts deeper than 40 eV only keep DFT's energies, and are marked so. A level's make-up is Löwdin's, in the free atoms' orbitals. Each spin has levels of its own, which only roughly stand for the ion's multiplets.", "dipole_and_polarisability": "ωB97M-V without its VV10 term, in PySCF, with all electrons in x2c-TZVPPall and diffuse functions. The polarisability is the electronic part alone, from the dipole in small static fields."}, "checks_against_measurements": ["On 13 measured peak cross sections of main-group molecules (etchants, CO2 and halides of Si, Ga, Ge and Sn), BEB on Hartree–Fock's levels is off by a mean of 1.54 Å² (20.6%), and it misses the limits that were set beforehand (20% in values, 50% in their differences, and 85% of those with the right sign). Its mean signed error is -9.8%, and its largest is 3.71 Å². Its differences between related molecules are 38% off, and 10 of the 11 that are clearly not zero have the right sign. On those 13, BEB on G₀W₀'s levels is off by 22.7%, and misses the limits too. On 7 more (alcohols, oxides of nitrogen and C2H2), which are too few to judge, the two are off by 12.5% and 20.6%, or 16.1% and 19.5% with a rough value for SiMe4.", "The rates, and the cross sections away from the peak, aren't checked.", "On 240 measured photoelectron bands up to 20 eV, of 50 small closed-shell molecules with no metal (matched in order), G₀W₀ is off by a mean of 0.24 eV (1.6%) and at most 1.0 eV, which passes the limit of 3% that was set beforehand. On 58 measured first bands of closed shells, many with heavy atoms, G₀W₀ is off by a mean of 0.15 eV (1.3%) and at most 0.5 eV, which passes the limit of 3% that was set beforehand. Radicals' aren't checked.", "On 16 measured polarisabilities (of hydrides, halides, three metallocenes and OsO4), ωB97M-V is off by a mean of 0.31 Å³ (3.6%), which passes the limit of 6% that was set beforehand, as do its trends. It had no case like this one, so this counts as unchecked."], "doubts": ["Some of these results are doubtful; see the notes after them."], "vertical_ionisation_energy_eV": {"ωB97M-V": 7.36, "PBE0-D3(BJ)": 7.24, "r²SCAN-D4": 7.21, "B2GP-PLYP-D3(BJ)": 7.43, "CCSD(T)": 7.26}, "Hartree–Fock_orbitals_[binding_eV,kinetic_eV,electrons]": [[8.2, 21.3, 1, "moved to the ionisation energy"], [8.9, 35.2, 1], [10.4, 32.2, 1], [11.6, 12.8, 1], [12.0, 32.9, 1], [12.2, 13.5, 1], [12.3, 33.8, 1], [13.9, 34.0, 2], [14.6, 27.5, 2], [15.4, 18.0, 1], [16.0, 19.8, 1], [16.3, 33.6, 2], [16.8, 26.2, 2], [18.0, 22.3, 1], [18.5, 19.9, 1], [22.6, 37.3, 2], [25.8, 36.9, 2], [32.1, 46.2, 2], [306.0, 436.0, 4], [422.8, 601.9, 2]], "BEB_cross_section_Å²": {"8 eV": 0.111, "10 eV": 0.558, "12 eV": 1.15, "15 eV": 2.57, "20 eV": 5.39, "30 eV": 9.35, "50 eV": 12.3, "70 eV": 12.7, "100 eV": 12.1, "200 eV": 9.27, "500 eV": 5.3, "1000 eV": 3.18}, "its_peak": {"eV": 67, "Å²": 12.7}, "BEB_rate_coefficient_for_Maxwellian_electrons_m³_per_s": {"kT = 2 eV": {"value": 7e-16, "with_the_methods'_highest_and_lowest_ionisation_energies": [6.8e-16, 7.5e-16]}, "kT = 3 eV": {"value": 4.1e-15, "with_the_methods'_highest_and_lowest_ionisation_energies": [4e-15, 4.3e-15]}, "kT = 5 eV": {"value": 2.1e-14, "with_the_methods'_highest_and_lowest_ionisation_energies": [2.1e-14, 2.2e-14]}, "kT = 10 eV": {"value": 9.8e-14, "with_the_methods'_highest_and_lowest_ionisation_energies": [9.7e-14, 9.9e-14]}}, "on_G₀W₀'s_levels": {"G₀W₀_levels_[binding_eV,kinetic_eV,electrons,make-up]": [[7.5, 23.7, 1, "41% Sn 5p, 27% N 2p"], [8.4, 34.3, 1, "59% N 2p"], [9.4, 31.5, 1, "47% N 2p, 24% Sn 5p"], [11.2, 13.3, 1, "62% H 1s, 34% Sn 5p"], [11.4, 34.3, 1, "39% N 2p, 26% H 1s"], [11.6, 13.9, 1, "63% H 1s, 32% Sn 5p"], [11.6, 34.6, 1, "39% N 2p, 26% H 1s"], [13.2, 34.2, 2, "52% C 2p, 32% H 1s"], [14.0, 28.2, 2, "59% C 2p, 38% H 1s"], [14.7, 19.5, 1, "39% H 1s, 32% C 2p"], [15.0, 20.9, 1, "36% H 1s, 35% C 2p"], [15.2, 34.8, 2, "48% C 2p, 29% N 2p"], [15.5, 26.3, 2, "52% C 2p, 26% H 1s"], [16.7, 21.7, 1, "25% H 1s, 25% C 2p"], [17.0, 20.2, 1, "30% Sn 5s, 26% H 1s"], [20.2, 37.7, 2, "30% H 1s, 22% C 2s"], [23.0, 38.2, 2, "48% C 2s, 32% H 1s"], [27.4, 47.0, 2, "44% N 2s, 26% C 2s"], [280.1, 435.5, 4, "99% C 1s", "DFT's"], [392.0, 601.4, 2, "100% N 1s", "DFT's"]], "BEB_cross_section_Å²": {"8 eV": 0.0729, "10 eV": 0.596, "12 eV": 1.36, "15 eV": 3.02, "20 eV": 6.28, "30 eV": 10.6, "50 eV": 13.6, "70 eV": 13.9, "100 eV": 13.2, "200 eV": 10.1, "500 eV": 5.73, "1000 eV": 3.43}, "its_peak": {"eV": 65, "Å²": 14.0}, "BEB_rate_coefficient_for_Maxwellian_electrons_m³_per_s": {"kT = 2 eV": 7.7e-16, "kT = 3 eV": 4.7e-15, "kT = 5 eV": 2.5e-14, "kT = 10 eV": 1.1e-13}, "agreement": "Its first level, at 7.53 eV, is 2% above ωB97M-V's vertical ionisation energy. Its peak is 10% above that on Hartree–Fock's levels, and its rate at kT = 3 eV is 14% above theirs."}, "in_ωB97M-V": {"dipole_moment_D": 1.05, "mean_polarisability_Å³": 13.1}, "atoms_in_ωB97X-D3(BJ)_Å": "Sn 0.000 0.000 0.000; H 1.675 -0.374 0.184; H -0.662 -0.919 -1.303; C -0.274 -0.619 2.949; N -0.833 -0.860 1.635; C -2.255 -1.132 1.670; H -0.749 0.231 3.463; H -0.410 -1.504 3.584; H 0.798 -0.421 2.877; H -2.634 -1.312 0.661; H -2.834 -0.309 2.115; H -2.451 -2.033 2.267", "notes_on_the_results": {"doubts": ["In ωB97M-V, SnH2(NMe2)⁺ at the neutral's structure is a mixture of spins (⟨S²⟩ is 0.30, against 0.00 for a pure singlet), and no energy is corrected for that."]}, "run_times": ["ωB97X-D3(BJ) relaxations of a neutral species, with its vibrations, and its single points in four functionals and with spin–orbit coupling, and its ions at that structure, its Hartree–Fock orbitals and its dipole in small fields, in PySCF (12 atoms): 2,082 s on 4 vCPUs (Intel Xeon).", "ωB97X-D3(BJ) single points of a neutral and its cation, with the neutral's Hartree–Fock orbitals and G0W0 levels, in PySCF (12 atoms): 138 s on 4 vCPUs (Intel Xeon)."]}